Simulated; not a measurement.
{"formula": "CdSnGeO5", "space_group": "C2/c", "property": "electric field gradients and quadrupole couplings", "method": {"name": "r²SCAN", "program": "dft", "known_error": "In our tests on 74 crystals, 83 quadrupole couplings of various elements lay typically 10% from the measured ones, and within 25% four times in five, though small ones can be far off."}, "notes": ["The gradients are for atoms at rest. Vzz is the tensor's principal value of largest size. A coupling is the size of eQVzz/h, for the isotope's tabulated quadrupole moment Q (Stone, IAEA, INDC(NDS)-0833, 2021). A site's number counts its element's sites in the structure's order.", "Spin–orbit coupling is left out, which can move the gradients at and beside Sn. In our tests it moved some heavy elements' by next to nothing, and Bi's in Bi₂Se₃ by over half.", "The remaining notes are on the crystal's structure and ground state.", "The gap of an oxide of Zn, Cd, In or tetravalent Sn in r²SCAN is often half the real one."], "caution": "Some of these results are doubtful; see the notes after them.", "values": {"sites": {"Cd": {"Vzz_1e21_V_per_m2": 16.8, "asymmetry": 0.69}, "Sn": {"Vzz_1e21_V_per_m2": -11.5, "asymmetry": 0.25}, "Ge": {"Vzz_1e21_V_per_m2": -2.87, "asymmetry": 0.9, "isotope": "73Ge", "quadrupole_coupling_size_MHz": 13.6, "highest_NQR_line_MHz": 2.11}, "O1": {"Vzz_1e21_V_per_m2": -10.3, "asymmetry": 0.6, "Vzz_axis": "at 88° to its shortest bond (to Sn)", "isotope": "17O", "quadrupole_coupling_size_MHz": 6.36, "highest_NQR_line_MHz": 1.8}, "O2": {"Vzz_1e21_V_per_m2": 8.55, "asymmetry": 0.52, "Vzz_axis": "at 13° to its shortest bond (to Ge)", "isotope": "17O", "quadrupole_coupling_size_MHz": 5.29, "highest_NQR_line_MHz": 1.51}, "O3": {"Vzz_1e21_V_per_m2": 8.54, "asymmetry": 0.57, "Vzz_axis": "towards a neighbouring Ge", "isotope": "17O", "quadrupole_coupling_size_MHz": 5.28, "highest_NQR_line_MHz": 1.5}}}, "structure": {"cell": {"a": 6.799, "b": 8.938, "c": 7.343, "beta": 114}, "sites": [["Cd", "4e", 0, 0.3319, 0.25], ["Sn", "4a", 0, 0, 0], ["Ge", "4e", 0, 0.6781, 0.25], ["O", "4e", 0, 0.0883, 0.25], ["O", "8f", 0.1142, 0.2096, 0.6226], ["O", "8f", 0.1783, 0.4483, 0.9204]], "relaxed_in": "r²SCAN", "starting_structure": "a calculated one from the Alexandria database"}, "ground_state": {"method": "r²SCAN", "program": "dft", "energy_above_hull_meV_per_atom": 4, "magnetic_order": "none"}, "notes_on_the_results": {"notes": ["By Löwdin's projections, O1's p orbital along the axis of Vzz holds 1.88 electrons, and the two across it 1.64 each on average; O2's p orbital along the axis of Vzz holds 1.55 electrons, and the two across it 1.79 each on average; O3's p orbital along the axis of Vzz holds 1.54 electrons, and the two across it 1.79 each on average. These counts move charge from anions to cations, so they compare only between sites with like neighbours, and to about 0.03 electron. In our tests such counts followed large changes of a gradient, but not always those of about 10%.", "Where the asymmetry is near 1, Vzz's sign and axis say little."]}, "run_times": {"this_property": ["r²SCAN single point with electric field gradients (16 atoms, 245 k-points): 9 s on 16 vCPUs (Intel Xeon).", "r²SCAN single point (16 atoms, 245 k-points): 14 s on 16 vCPUs (Intel Xeon).", "Together these used 6.1 vCPU-minutes."]}}